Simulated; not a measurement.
{"formula": "Ti2InC", "space_group": "P6_3/mmc", "property": "the elastic constants, and the bulk, shear and Young's moduli", "method": {"name": "small strains, starting from the crystal as relaxed in BEEF-vdW", "program": "VASP 6.6.1", "run_in": "BEEF-vdW", "as_run": ["VASP strained the relaxed crystal, in BEEF-vdW."], "in_general": "The cell is strained slightly along each independent direction, its atoms are relaxed, and the elastic constants are read from the stresses, in the ground state's own method and magnetic order. The moduli are Hill's means for a dense polycrystal at 0 K. They say how a perfect crystal gives at first, and nothing of when it yields or breaks. Our DFT code, VASP or ABINIT gives the forces and stresses, and our own scripts fit the constants to them. Outside our DFT code they also relax the atoms, and they correct VASP's stress for its cutoff."}, "notes": ["VASP strained the relaxed crystal, in BEEF-vdW."], "values": {"bulk_modulus_in_GPa": 125, "shear_modulus_in_GPa": 97, "Young's_modulus_in_GPa": 232}, "structure": {"cell": {"a": 3.147, "c": 14.225}, "sites": [["Ti", "4f", "1/3", "2/3", 0.5781], ["In", "2c", "1/3", "2/3", 0.25], ["C", "2a", 0, 0, 0]], "relaxed_in": "BEEF-vdW", "starting_structure": "a calculated one from the Materials Project"}, "notes_on_the_results": {"notes": ["Elastic constants in GPa (atoms relaxed under strains of about 2%, x along a and y in the plane of a and b): C₁₁ = 279, C₁₂ = 63.7, C₁₃ = 51.7, C₃₃ = 241, C₄₄ = 85.2.", "A polycrystal, by Hill's mean: bulk modulus 125 GPa, shear modulus 97.2 GPa, Young's modulus 232 GPa, Poisson's ratio 0.19."]}, "run_times": {"this_calculation": ["The learned potential PET-OMat, finite-difference Hessian to precondition DFT's relaxation, 4 runs (8 atoms): 9 to 12 s each on 4 vCPUs (AMD EPYC), summing to 43 s.", "VASP, BEEF-vdW relaxation in a fixed cell for the elastic constants, 4 runs (8 atoms, 2,205 k-points, 3 steps): 8.9 to 46 min each on 16 vCPUs, summing to 91 min.", "Together these used 24 vCPU-hours."]}}